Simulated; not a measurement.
{"formula": "CsMgAuS2", "space_group": "Cmme", "property": "effective masses", "method": {"name": "r²SCAN+rVV10 without spin–orbit coupling or phonons, as the bare bands' conductivity masses, averaged over each edge's carriers at 300 K", "program": "The DFT code and BoltzTraP2 26.3.1", "known_error": "In our tests against HSE06 with spin–orbit coupling, r²SCAN's mean masses were 8% off for the electrons of 12 semiconductors and 13% off for the holes of nine, which were mostly too light."}, "notes": ["A carrier's mass is the harmonic mean over directions.", "The distance to the next band is the least at one k-point, among the states within 0.1 eV of the edge.", "Spin–orbit coupling on its heavy atoms can change the masses markedly.", "Coordinates of k are in the reciprocal axes of the conventional cell.", "The remaining notes are on the crystal's structure and ground state.", "The gap in r²SCAN+rVV10 is typically 20 to 30% too narrow, by our tests.", "With spin–orbit coupling a gap in r²SCAN+rVV10 is usually too narrow, so it needn't be nearer the real one than the gap without."], "structure": {"cell": {"a": 6.327, "b": 14.029, "c": 5.972}, "sites": [["Cs", "4g", 0, 0.25, 0.2798], ["Mg", "4a", 0.25, 0, 0], ["Au", "4d", 0, 0, 0.5], ["S", "8m", 0, 0.1058, 0.8004]], "relaxed_in": "r²SCAN+rVV10", "starting_structure": "a calculated one, made by putting other elements into a structure from the Materials Project or the Crystallography Open Database and relaxing it with the learned potential PET-OMat"}, "values": {"electron_mass_mₑ": 0.44, "electron_masses_by_direction_mₑ": {"along b": 0.38, "along c": 0.43, "along a": 0.54}, "electron_density_of_states_mass_mₑ": 0.43, "effective_density_of_conduction_states_at_300_K_per_cm3": 7.1e+18, "conduction_bottom_at": "zone-boundary point k = (0, 1, 0)", "distance_to_the_next_conduction_band_eV": 0.52, "hole_mass_mₑ": 0.57, "hole_masses_by_direction_mₑ": {"along a": 0.22, "along c": 1.5, "along b": 33}, "hole_density_of_states_mass_mₑ": 1.6, "effective_density_of_valence_states_at_300_K_per_cm3": 5.2e+19, "valence_top_at": "zone-boundary point k = (0, 1, 0)", "distance_to_the_next_valence_band_eV": 0.47}, "ground_state": {"method": "r²SCAN+rVV10", "program": "dft", "energy_above_hull_meV_per_atom": 0, "magnetic_order": "none"}, "run_times": {"this_property": ["r²SCAN+rVV10 single point with band energies (10 atoms, 36 k-points, bands at 42 k-points): 15 s on 4 vCPUs (Intel Xeon).", "r²SCAN+rVV10 single point with band energies, 5 runs (10 atoms, 36 k-points): from 9 s (bands at 136 k-points) to 17 s (bands at 320 k-points) on 16 vCPUs (Intel Xeon), summing to 60 s.", "BoltzTraP2, band interpolation and Boltzmann transport (10 atoms, 3 bands, 658 irreducible k-points): 13 s on 4 vCPUs (AMD EPYC).", "Together these used 18 vCPU-minutes."]}}